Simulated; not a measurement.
{"formula": "HfCoSb", "space_group": "F-43m", "property": "the elastic constants, and the bulk, shear and Young's moduli", "method": {"name": "small strains, starting from the crystal as relaxed in r²SCAN+D4", "program": "our DFT code", "run_in": "r²SCAN+D4", "as_run": ["Our DFT code strained the relaxed crystal, in r²SCAN+D4."], "in_general": "The cell is strained slightly along each independent direction, its atoms are relaxed, and the elastic constants are read from the stresses, in the ground state's own method and magnetic order. The moduli are Hill's means for a dense polycrystal at 0 K. They say how a perfect crystal gives at first, and nothing of when it yields or breaks. Our DFT code, VASP or ABINIT gives the forces and stresses, and our own scripts fit the constants to them. Outside our DFT code they also relax the atoms, and they correct VASP's stress for its cutoff."}, "notes": ["Our DFT code strained the relaxed crystal, in r²SCAN+D4."], "structure": {"cell": {"a": 6.015}, "sites": [["Hf", "4a", 0, 0, 0], ["Co", "4c", 0.25, 0.25, 0.25], ["Sb", "4b", 0.5, 0.5, 0.5]], "relaxed_in": "r²SCAN+D4", "starting_structure": "a calculated one from the Open Quantum Materials Database"}, "values": {"bulk_modulus_in_GPa": 156, "shear_modulus_in_GPa": 93, "Young's_modulus_in_GPa": 233}, "notes_on_the_results": {"notes": ["Elastic constants in GPa (atoms relaxed under strains of about 1%): C₁₁ = 307, C₁₂ = 80.5, C₄₄ = 81.9.", "A polycrystal, by Hill's mean: bulk modulus 156 GPa, shear modulus 93.2 GPa, Young's modulus 233 GPa, Poisson's ratio 0.25.", "A scan of these strained cells with the program dftd4 found no sharp step in D4."]}, "run_times": {"this_calculation": ["Our DFT code, r²SCAN+D4 relaxation in a fixed cell for the elastic constants, 3 runs (3 atoms, 7×7×7 k-mesh): from 4 s (1 step) to 9 s (4 steps) on 4 vCPUs (AMD EPYC), summing to 21 s.", "dftd4, D4 dispersion coefficients under strain (3 atoms): 2 s on 4 vCPUs (AMD EPYC).", "Together these used 92 vCPU-seconds."]}}